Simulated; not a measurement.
{"formula": "Rb2VI5", "space_group": "Cm", "property": "refractive index and optical absorption", "method": {"name": "r²SCAN+U+rVV10 by independent particles, moved to HSE06's gap, without excitons, local fields, phonons or spin–orbit coupling", "program": "dft", "known_error": "We have no test on magnets, and in our tests on 54 other crystals with direct gaps over 1.2 eV, it missed the refractive index measured below the gap by 3% on average."}, "notes": ["In a magnet one shift for all transitions is crude, and those within an ion's own shell, which colour many such crystals, are missing. If p, d or f levels of I form a band edge, spin–orbit coupling mixes them, which can brighten a weak or forbidden transition, though not one that parity forbids, and can shrink the spread between polarisations.", "Spin–orbit coupling, which is left out, narrows the band gap by an estimated 0.06 eV, and may move the onsets by as much.", "HSE06 can hold up moments and open a false gap in a compound that is really a metal, as many with one d electron or a mixed valence are.", "The onsets share the error of HSE06's gap. In our tests on 44 magnetic insulators of 3d metals, HSE06 missed the measured gap, mostly an edge of absorption, by 0.7 eV on average, and was usually too wide.", "The remaining notes are on the crystal's structure and ground state.", "In our tests on five chlorides and bromides, the gap in r²SCAN with a U was up to 1.5 eV too narrow.", "r²SCAN+U+rVV10 can choose the wrong magnetic order, or give one to a crystal that really has none."], "caution": "Some of these results are doubtful; see the notes after them.", "values": {"refractive_index_at_long_wavelengths": 1.95, "electronic_permittivity": 3.8, "refractive_index_at_589_nm": 2.13, "refractive_index_at_589_nm_by_polarisation": {"along b": 2.07, "at 11° from a": 2.13, "at 51° from c": 2.19}, "birefringence_at_long_wavelengths": 0.088, "birefringence_at_589_nm": 0.123, "abbe_number": null, "onset_of_direct_absorption_at_1_per_μm_eV": 2.33, "onset_above_band_gap_eV": 0.43, "onset_of_direct_absorption_at_10_per_μm_eV": 2.66, "direct_absorption_at_589_nm_per_μm": 0.14, "efficiency_of_an_ideal_solar_cell_0.5_μm_thick_by_direct_absorption_percent": 13.7}, "structure": {"cell": {"a": 10.12, "b": 12.089, "c": 7.614, "beta": 129.84}, "sites": [["Rb", "4b", 0, 0.2381, 0], ["V", "2a", 0.4541, 0, 0.4878], ["I", "2a", 0.1847, 0, 0.4543], ["I", "2a", 0.3333, 0, 0.0544], ["I", "2a", 0.7222, 0, 0.9376], ["I", "4b", 0.4809, 0.2313, 0.4927]], "relaxed_in": "r²SCAN+U+rVV10 (U = 1 eV on V)", "starting_structure": "a calculated one from the Alexandria database"}, "ground_state": {"method": "r²SCAN+U+rVV10", "program": "dft", "energy_above_hull_meV_per_atom": 65, "magnetic_order": "antiferromagnetic"}, "notes_on_the_results": {"notes": ["Every transition is moved up by 0.86 eV, which makes the least direct gap 1.91 eV, as in HSE06. That is also its band gap, to within 0.02 eV.", "The transition across r²SCAN+U+rVV10's least direct gap is forbidden or nearly so: its Kane energy 2|p|²/m is under 0.01 eV. The first transition at that point whose mean Kane energy is 1 eV or more lies 1.92 eV higher.", "Direct absorption that is under 1 per μm, but can still matter in a thick piece, begins at the least direct gap of 1.91 eV.", "Some polarisation reaches 1 per μm at 2.28 eV, and at 2.44 eV all of them do, a spread of 0.16 eV. The first polarisation lies along b and the last at 19° from c, 90° apart.", "Up to 9 eV, the mean ε₂, smoothed by 0.1 eV, has peaks of 2.0 at 3.0 eV and 2.6 at 4.6 eV.", "Light of 589 nm lies above the direct gap, so the index there is the real part of a complex one, which we haven't tested and which can change fast with the wavelength. The mean index rises by 0.1669 from 656 to 486 nm, for an Abbe number of 6.8, which doesn't count, since the crystal absorbs at or near those wavelengths.", "Sunlight (AM1.5G) offers 16.9 mA/cm² above the band gap of 1.90 eV, of which a film 500 nm thick on a mirror, with no reflection at its front, absorbs 9.4. With only the radiative loss of a perfect absorber with that gap, a film's efficiency would be 13.7%.", "The remaining notes are on the crystal's structure and ground state.", "The crystal's relaxation moved far from the starting structure."]}, "run_times": {"this_property": ["HSE06 single point with band energies (16 atoms, 16 k-points, bands at 5 k-points, spin-polarised): 1.9 min on 32 vCPUs (Intel Xeon).", "r²SCAN+U+rVV10 single point with independent-particle optics (16 atoms, 64 k-points, 243 bands, k·p interpolation between the k-points, spin-polarised): 5.2 min on 16 vCPUs (Intel Xeon).", "r²SCAN+U+rVV10 single point with independent-particle optics (16 atoms, 64 k-points, 1 k-point for the optics, 40 empty bands, spin-polarised): 1.9 min on 16 vCPUs (Intel Xeon).", "Together these used 2.9 vCPU-hours."]}}